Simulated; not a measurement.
{"formula": "Ge(SeO3)2", "space_group": "Pa-3", "property": "point defect", "of": {"defect": "Mn on Ge's site"}, "method": {"name": "r²SCAN supercell at one k-point, searched from several starting structures in PBEsol, corrected for its size, and set against HSE06's band edges", "program": "VASP 6.6.1, with our DFT code for the band edges and the permittivity, and pydefect 0.10.1 for the correction", "known_error": "Twenty-nine levels of Ti to Cu, nearly all in tetrahedral semiconductors, were 0.2 eV from measured ones on average, but both in gaps of over 3.5 eV were 0.8 too high; formation energies were 0.5 eV off for Schottky and Frenkel pairs, nearly all in halides, and a like calculation of neutral oxygen vacancies was 0.8 eV off."}, "notes": ["The remaining notes are on the crystal's structure and ground state.", "The gap in r²SCAN is typically 20 to 30% too narrow, by our tests."], "caution": "Some of these results are doubtful; see the notes after them.", "values": {"host_band_gap_eV": 5.09, "stable_charges": [0, -1, -2], "further_charges_may_be_stable": true, "transition_levels": [{"charges": "0/-1", "above_valence_band_eV": 3.53, "below_conduction_band_eV": 1.57}, {"charges": "-1/-2", "above_valence_band_eV": 4.52, "below_conduction_band_eV": 0.57}], "formation_energy_with_fermi_level_at_valence_band_top_eV": {"+3": 0.47, "+1": 0.22, "0": 0.12, "-1": 3.65, "-2": 8.17}, "formation_energy_with_fermi_level_in_mid_gap_eV": 0.12, "growth_for_these_energies": {"favours_the_defect": "most", "chemical_potentials_from_elements_at_0_K_eV": {"Mn": -4.19, "Ge": -3.47}, "in_equilibrium_with": ["solid Mn(SeO₃)₂ from the Materials Project"]}, "unpaired_electrons": {"0": 3, "-1": 4, "-2": 5}, "capture_of_a_carrier": {"charge_before": -1, "captures": "hole", "zero_phonon_line_eV": 3.53, "relaxation_energy_eV": 1.15, "mean_phonon_energy_meV": 72, "huang_rhys_factor": null, "classical_barrier_to_nonradiative_capture_eV": null, "emission_peak_if_radiative_eV": 2.38, "emission_width_at_300_K_eV": 0.72}}, "structure": {"cell": {"a": 7.799}, "sites": [["Ge", "4a", 0, 0, 0], ["Se", "8c", 0.3297, 0.3297, 0.3297], ["O", "24d", 0.0279, 0.7384, 0.4699]], "relaxed_in": "r²SCAN", "starting_structure": "a calculated one from the Materials Project"}, "ground_state": {"method": "r²SCAN", "program": "our DFT code", "energy_above_hull_meV_per_atom": 5, "magnetic_order": "none"}, "notes_on_the_results": {"notes": ["Charges from +3 to −3 were calculated, in a supercell of 72 atoms whose images lie 11.0 Å apart. There, at one mean-value k-point, away from Γ, VASP relaxed 36 defect structures with PBEsol, and then, with r²SCAN, the best at each charge that the defect held. A relaxation stops, often at its first step in the second functional, once it is predicted to gain under 4 meV more in the first or 8 meV in the second, and that gain is counted. One that runs out of steps may have up to 50 meV left. The size correction (after Kumagai and Oba) uses a static permittivity of 7.7.", "Aligned by the mean electrostatic potential, HSE06's valence-band top lies 0.74 eV below r²SCAN's, and its conduction-band bottom 0.44 eV above r²SCAN's, whose gap is 3.91 eV with the supercell's settings. Unless it is said below, a deep level stays put while those edges move, so its depth changes by that edge's shift.", "No positive state was found to be stable in the gap (though the crossing (+1/0) lies only 0.10 eV inside the valence band).", "At a charge of 0, with three unpaired electrons and 96% of the atoms' spin on one Mn, it has 6 O at 1.89 Å, where Ge had 6 O at 1.89 Å. At a charge of −1, with four unpaired electrons and 94% of the atoms' spin on one Mn, it has 6 O at 1.92 to 2.08 Å, where Ge had 6 O at 1.89 Å. At a charge of −2, with five unpaired electrons and 94% of the atoms' spin on one Mn, it has 6 O at 2.08 Å, where Ge had 6 O at 1.89 Å.", "At a charge of −1 the defect can capture a hole from the valence-band top, which frees 3.53 eV. The atoms then move, by 4.3 amu^½ Å in mass-weighted distance, and give 1.15 eV to phonons, so the emission peaks at 2.38 eV. Of that relaxation, 0.29 eV is the correction for the cell's size, mostly for the ions' polarisation beyond it. The motion and its forces are only those within the cell. By the forces that set off that motion, the phonons' mean energy is 72 meV. That makes the band 0.68 eV wide at half its height in the cold, and 0.72 eV at 300 K. The classical barrier to capture and the Huang–Rhys factor are too sensitive to the small forces that were left on the initial structure to be given. Any error in HSE06's gap passes into these energies. Stiff modes rule the phonons' mean energy, and far softer ones the atoms' motion, so a Huang–Rhys factor made from that energy couldn't be trusted. This isn't the light of a transition within Mn's own d or f shells, which wasn't calculated. The hole is taken from its band's edge, though by this method it first traps itself in this crystal, by 0.43 eV, which would lower the zero-phonon line by as much. In our tests in GaN, this method's emission peaks were 0.15 to 0.9 eV too low.", "Where Mn has a partly filled d or f shell, its levels are less sure, since r²SCAN misplaces such a shell. At a charge of +3 a state with four unpaired electrons lay lowest in PBEsol, but had some of its charge in a band. So the one that was kept, with no unpaired electrons, may be an excited state, and that charge more stable than it seems.", "These numbers aren't settled, and are only for information. With the Fermi level at the valence-band top, the formation energy came out at 14.31 eV at a charge of −3.", "O₂ is taken as no richer than at 1000 K and 1 bar, and all else is at 0 K. Elemental Mn is taken as antiferromagnetic, body-centred cubic δ-Mn. That came out below α-Mn, the real form at room temperature, in the collinear magnetic orders that we calculated. With the Fermi level less than 1.44 eV below the conduction-band bottom its energy is below zero, so it would form until it had pushed the Fermi level back.", "At a charge of +1, where it isn't stable, the last carriers may be the band's own, which only so small a cell holds near the defect. The size correction reaches 1.8 eV, so the energy at a charge of +3 is less sure. Only the nearest neighbours are listed, so longer bonds may be left out. HSE06 often makes so wide a gap too narrow, by a few tenths of an eV or, in the widest, by over 2 eV, so levels may lie further from one edge or both than is given, and one just inside the true gap may be missed. The edges' error also passes into the formation energies of charged states, and of those with a shallow or localised carrier.", "The remaining notes are on the crystal's structure and ground state.", "The crystal lies 5 meV per atom above another structure of this formula, one from the Materials Project in space group P2_1/c."]}, "run_times": {"this_property": ["Our DFT code, r²SCAN single point (36 atoms, 3×3×3 k-mesh): 11 s on 4 vCPUs (AMD EPYC).", "Our DFT code, HSE06 single point with band energies (36 atoms, 3×3×3 k-mesh, bands at 1 k-point): 56 s on 16 vCPUs (AMD EPYC).", "Our DFT code, r²SCAN single point with band energies (36 atoms, 54 k-points, bands at 4 k-points): 21 s on 4 vCPUs (AMD EPYC).", "Our DFT code, r²SCAN DFPT Γ-point phonons, permittivity and Born charges with their ground state (36 atoms, 3×3×3 k-mesh, further k-points of its own for the field's response): 76 s on 16 vCPUs (AMD EPYC).", "pydefect, finite-size charge corrections, 40 runs: 2 to 3 s each on 4 vCPUs, summing to 1.7 min.", "Its runs, timed or not, include those on the perfect crystal, and any on an element, but not those behind its hull of competing phases."]}}